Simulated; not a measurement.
{"material": "Ti₂Pd on Ge(111)", "family": "metallic compounds on silicon and germanium", "design": {"semiconductor": "Ge", "face": "(111)", "contact": "Ti2Pd"}, "name": "Ti₂Pd on Ge(111)", "semiconductor": "Ge", "semiconductor_face": "(111)", "contact": "Ti2Pd", "contact_structure": "relaxed from COD 1522585", "contact_space_group": "I4/mmm", "spin": "none, so any magnetic order is left out", "terminating_element": null, "segregated_element": null, "method": "Periodic cells of alternating semiconductor and contact, each with two interfaces and its own orientation of the contact, which takes the strain. The learned potential PET-MAD chose each cell's endings and arrangement. Our DFT code then relaxed all but the semiconductor's middle in r²SCAN (PAW, 480 eV). A barrier joins r²SCAN's Fermi level to the bulk's HSE06 band edges through the electrostatic potential in that middle, with spin–orbit coupling in the valence edge. It and the interface energy are means of the cell's two interfaces. The interface energy is against the bulk semiconductor and the strained contact, whose strain energy is the learned potential's, at the chemical potentials given, and against the pure element for any added atoms. A relaxation has settled once its forces are under 0.12 eV/Å and the next step promises under 0.03 eV, or once they are under 0.35 eV/Å and two steps have gained under 0.03 eV.", "check_against_measurements": {"summary": "This method failed its comparison with measurements on such contacts. Against published barriers of 12 compound contacts on Si and Ge, half of them sputtered nitrides and most with one reading, it was 0.30 eV off (root mean square). The difference between two contacts was 0.36 eV off, which is worse than the 0.26 eV of predicting none, and had the right sign in only 7 of 18 pairs that differ by 0.2 eV or more. Three of the nitrides, including the worst miss, had an amorphous layer at the interface, which the calculation lacks, but it fails without them too. SiGe and interface energies are unchecked. So these values are this method's, and aren't known to be a real contact's.", "properties": {}}, "known_limit": "In the comparison with measurements, six of the seven contacts on Ge whose electron barriers were calculated under 0.35 eV measure 0.49 to 0.60 eV. So a low calculated electron barrier on Ge, or a high one for holes, is probably not a real contact's.", "notes": ["every interface is clean and at 0 K; the search lets the outer 3 to 4 Å of each crystal mix, which for a reactive metal can take up most or all of the contact, as that may be only 11 Å thick", "the search is short and can miss the lowest arrangement, and the barriers have no image lowering or band bending", "the k-mesh is shifted to leave out the zone's centre, so states at a band's very edge aren't sampled; a negative barrier means that the Fermi level lies in the band, and its size is rough", "VASP supplied the band edges' small steps from the k-mesh to the true extrema, and the spin–orbit shift"], "caution": "Some of these results are doubtful; see the notes after them.", "electron_barrier_eV": 0.52, "hole_barrier_eV": 0.13, "hse06_band_gap_eV": 0.65, "interface_energy_J_per_m2": 0.26, "values_are": "means over the cells", "cells_without_a_result": 0, "barrier_standard_error_eV": 0.07, "barrier_standard_error_is": "from the 0.14 eV by which such a contact's cells usually scatter", "chemical_potentials_against_the_elements_eV": {"Ge": 0.0, "Ti": -0.35, "Pd": -0.7}, "cells": [{"contact_face": "(001)", "contact_strains_percent": [3.0, -6.2], "area_angstrom2": 111.6, "formula": "Ge122Pd36Ti74", "electron_barrier_eV": 0.5, "hole_barrier_eV": 0.15, "interface_energy_J_per_m2": 0.1, "rough_electron_barriers_at_the_semiconductors_upper_and_lower_faces_from_the_field_in_its_middle_eV": [0.44, 0.57], "depth_of_the_deepest_atom_whose_bonding_differs_from_the_bulks_angstrom": 4.1, "k_mesh": [4, 2, 1], "largest_force_eV_per_angstrom": 0.056, "relaxation_settled": true, "thickest_mixed_layer_angstrom": 3.5, "contact_atoms": 110, "contact_atoms_over_3.6_angstrom_from_the_semiconductors": 64, "structure_from_the_learned_potential": {"lattice_angstrom": [[0.0, 6.951, 0.0], [-16.053, 0.0, 0.0], [-4.366, -2.587, 39.731]], "species": ["Pd", "Pd", "Pd", "Pd", "Pd", "Pd", "Pd", "Pd", "Pd", "Pd", "Pd", "Pd", "Ge", "Ti", "Ti", "Ti", "Ti", "Ti", "Ti", "Ti", "Ti", "Ti", "Ti", "Ti", "Ge", "Ge", "Ge", "Ge", "Ge", "Ge", "Ge", "Ge", "Ge", "Ge", "Ge", "Ge", "Ti", "Ge", "Ge", "Ge", "Ge", "Ge", "Ge", "Ge", "Ge", "Ge", "Ge", "Ge", "Ge", "Ge", "Ge", "Ge", "Ge", "Ge", "Ge", "Ge", "Ge", "Ge", "Ge", "Ge", "Ge", "Ge", "Ge", "Ge", "Ge", "Ge", "Ge", "Ge", "Ge", "Ge", "Ge", "Ge", "Ge", "Ge", "Ge", "Ge", "Ge", "Ge", "Ge", "Ge", "Ge", "Ge", "Ge", "Ge", "Ge", "Ge", "Ge", "Ge", "Ge", "Ge", "Ge", "Ge", "Ge", "Ge", "Ge", "Ge", "Ge", "Ge", "Ge", "Ge", "Ge", "Ge", "Ge", "Ge", "Ge", "Ge", "Ge", "Ge", "Ge", "Ge", "Ge", "Ge", "Ge", "Ge", "Ge", "Ge", "Ge", "Ge", "Ge", "Ge", "Ge", "Ge", "Ge", "Ge", "Ge", "Ge", "Ge", "Ge", "Ge", "Ge", "Ge", "Ge", "Ge", "Ti", "Ti", "Ge", "Ge", "Ge", "Ge", "Ti", "Ge", "Ge", "Ge", "Ge", "Ge", "Ge", "Ge", "Ge", "Ti", "Ti", "Ti", "Ti", "Ti", "Ti", "Ti", "Ti", "Ti", "Ti", "Ti", "Ge", "Pd", "Pd", "Pd", "Pd", "Pd", "Pd", "Pd", "Pd", "Pd", "Pd", "Pd", "Pd", "Ti", "Ti", "Ti", "Ti", "Ti", "Ti", "Ti", "Ti", "Ti", "Ti", "Ti", "Ti", "Ti", "Ti", "Ti", "Ti", "Ti", "Ti", "Ti", "Ti", "Ti", "Ti", "Ti", "Ti", "Pd", "Pd", "Pd", "Pd", "Pd", "Pd", "Pd", "Pd", "Pd", "Pd", "Pd", "Pd", "Ti", "Ti", "Ti", "Ti", "Ti", "Ti", "Ti", "Ti", "Ti", "Ti", "Ti", "Ti", "Ti", "Ti", "Ti", "Ti", "Ti", "Ti", "Ti", "Ti", "Ti", "Ti", "Ti", "Ti"], "cartesian_positions_angstrom": [[-4.807, 2.933, -14.805], [-0.502, 0.872, -14.743], [-3.275, 6.647, -14.729], [-2.038, 4.102, -14.72], [-10.092, 0.595, -14.673], [-8.607, 4.386, -14.612], [-7.36, 1.674, -14.666], [-11.31, 3.321, -14.673], [-12.729, 6.411, -14.581], [-14.021, 2.215, -14.568], [-5.922, 5.612, -14.511], [-15.413, 5.109, -14.433], [-2.67, 1.895, -13.467], [-8.097, 6.507, -13.023], [-6.754, 3.488, -12.736], [-10.68, 5.405, -12.957], [-9.344, 2.409, -12.858], [-5.052, 1.017, -12.885], [-0.315, 2.782, -12.814], [-12.013, 1.596, -12.722], [-13.187, 4.376, -12.767], [-14.498, 0.273, -12.687], [-3.823, 4.283, -12.672], [-1.568, 6.426, -12.65], [-5.903, 5.741, -11.896], [-15.484, 5.032, -11.82], [-8.742, 4.488, -11.42], [-10.052, 0.432, -11.42], [-7.397, 1.281, -11.153], [-14.068, 2.505, -11.112], [-12.441, 6.446, -11.082], [-11.1, 3.53, -11.084], [-1.742, 4.283, -11.04], [-3.678, 6.458, -11.017], [-0.206, 0.925, -10.871], [-5.064, 2.777, -10.844], [-2.64, 1.883, -10.86], [-7.956, 0.183, -8.833], [-8.042, 4.706, -8.002], [-10.156, 3.489, -8.728], [-14.056, 3.318, -8.69], [-5.944, 3.466, -8.629], [-12.079, 6.835, -8.639], [-2.016, 3.53, -8.625], [-3.979, -0.01, -8.592], [-16.004, 0.019, -8.579], [-10.042, 1.149, -7.886], [-16.013, 4.59, -7.839], [-1.963, 1.154, -7.78], [-5.997, 1.181, -7.744], [-12.111, 4.564, -7.764], [-3.995, 4.65, -7.738], [-14.007, 1.093, -7.727], [-6.02, 1.158, -5.325], [-8.027, 4.634, -5.325], [-2.007, 1.158, -5.325], [-4.013, 4.634, -5.325], [-14.047, 1.158, -5.325], [0.0, 4.634, -5.325], [-10.033, 1.158, -5.325], [-12.04, 4.634, -5.325], [-4.013, 2.317, -4.506], [-6.02, 5.793, -4.506], [0.0, 2.317, -4.506], [-2.007, 5.793, -4.506], [-12.04, 2.317, -4.506], [-14.047, 5.793, -4.506], [-8.027, 2.317, -4.506], [-10.033, 5.793, -4.506], [-4.013, 2.317, -2.048], [-6.02, 5.793, -2.048], [0.0, 2.317, -2.048], [-2.007, 5.793, -2.048], [-12.04, 2.317, -2.048], [-14.047, 5.793, -2.048], [-8.027, 2.317, -2.048], [-10.033, 5.793, -2.048], [-2.007, 3.476, -1.229], [-4.013, 6.951, -1.229], [-14.047, 3.476, -1.229], [0.0, 6.951, -1.229], [-10.033, 3.476, -1.229], [-12.04, 6.951, -1.229], [-6.02, 3.476, -1.229], [-8.027, 6.951, -1.229], [-2.007, 3.476, 1.229], [-4.013, 6.951, 1.229], [-14.047, 3.476, 1.229], [0.0, 6.951, 1.229], [-10.033, 3.476, 1.229], [-12.04, 6.951, 1.229], [-6.02, 3.476, 1.229], [-8.027, 6.951, 1.229], [0.0, 4.634, 2.048], [-2.007, 1.158, 2.048], [-12.04, 4.634, 2.048], [-14.047, 1.158, 2.048], [-8.027, 4.634, 2.048], [-10.033, 1.158, 2.048], [-4.013, 4.634, 2.048], [-6.02, 1.158, 2.048], [0.0, 4.634, 4.506], [-2.007, 1.158, 4.506], [-12.04, 4.634, 4.506], [-14.047, 1.158, 4.506], [-8.027, 4.634, 4.506], [-10.033, 1.158, 4.506], [-4.013, 4.634, 4.506], [-6.02, 1.158, 4.506], [-14.047, 5.793, 5.325], [0.0, 2.317, 5.325], [-10.033, 5.793, 5.325], [-12.04, 2.317, 5.325], [-6.02, 5.793, 5.325], [-8.027, 2.317, 5.325], [-2.007, 5.793, 5.325], [-4.013, 2.317, 5.325], [-9.98, 5.782, 7.734], [-6.076, 5.734, 7.747], [-14.033, 5.868, 7.735], [-16.056, 2.335, 7.76], [-8.007, 2.23, 7.795], [-12.04, 2.346, 7.785], [-1.987, 5.78, 7.88], [-14.073, 3.541, 8.548], [-6.091, 3.469, 8.652], [-10.02, 3.373, 8.68], [-11.982, 0.073, 8.691], [-4.035, 2.276, 7.902], [-1.935, 3.455, 8.737], [-16.041, 0.093, 8.778], [-4.087, 6.813, 8.703], [-7.921, 6.952, 8.932], [-10.109, 5.696, 10.257], [-13.833, 6.251, 10.394], [-14.507, 3.917, 10.96], [-7.988, 4.357, 11.065], [-4.675, 5.882, 11.047], [-6.451, 0.937, 11.122], [-5.66, 3.405, 11.186], [-10.287, 3.141, 11.227], [-1.16, 3.528, 11.188], [-3.386, 2.436, 11.289], [-13.133, 1.706, 11.271], [-15.849, 0.568, 11.463], [-8.751, 0.236, 11.898], [-2.36, 6.457, 11.999], [-11.85, 6.159, 12.026], [-0.19, 5.267, 12.829], [-12.602, 3.823, 12.821], [-6.68, 5.817, 12.951], [-7.979, 2.449, 12.971], [-10.865, 1.388, 13.019], [-1.634, 1.7, 13.051], [-4.434, 0.839, 13.032], [-3.314, 4.351, 13.101], [-9.697, 4.993, 13.023], [-15.174, 2.644, 13.041], [-13.879, 7.002, 13.236], [-5.656, 3.362, 13.745], [-8.886, 0.093, 14.591], [-2.347, 6.518, 14.671], [-11.688, 5.936, 14.648], [-14.365, 4.739, 14.792], [-1.042, 3.652, 14.872], [-10.415, 3.2, 14.875], [-13.058, 2.02, 14.904], [-15.777, 0.825, 14.933], [-6.28, 1.163, 14.981], [-5.029, 5.572, 15.021], [-7.802, 4.381, 15.009], [-3.556, 2.368, 15.067], [-4.296, 0.442, 16.646], [-3.0, 4.556, 16.475], [-1.647, 1.587, 16.589], [-7.065, 6.297, 16.622], [-5.684, 3.365, 16.511], [-11.006, 1.014, 16.335], [-9.741, 5.221, 16.524], [-8.377, 2.175, 16.359], [-13.688, 6.829, 16.404], [-12.375, 4.025, 16.503], [-0.332, 5.684, 16.404], [-15.056, 2.807, 16.538], [-6.403, 1.412, 18.307], [-4.997, 5.339, 18.318], [-3.674, 2.563, 18.307], [-9.09, 0.301, 18.326], [-7.716, 4.171, 18.26], [-12.994, 1.873, 18.22], [-11.741, 6.087, 18.301], [-10.357, 3.033, 18.206], [-15.662, 0.696, 18.267], [-14.399, 4.9, 18.277], [-2.279, 6.479, 18.349], [-1.001, 3.732, 18.29], [-8.382, 2.243, 20.117], [-7.034, 6.26, 19.862], [-5.686, 3.384, 20.079], [-11.064, 1.104, 20.117], [-9.708, 5.113, 19.824], [-15.025, 2.788, 19.828], [-13.725, 6.891, 20.104], [-12.368, 3.95, 19.809], [-1.638, 1.641, 19.849], [-0.324, 5.722, 20.128], [-4.342, 0.477, 19.862], [-2.992, 4.534, 20.108], [-6.321, 1.276, 21.649], [-5.011, 5.466, 21.685], [-3.629, 2.429, 21.647], [-9.028, 0.12, 21.664], [-7.714, 4.321, 21.652], [-13.089, 2.03, 21.652], [-11.691, 5.917, 21.654], [-10.413, 3.196, 21.63], [-15.754, 0.871, 21.69], [-14.355, 4.765, 21.66], [-2.364, 6.652, 21.69], [-0.96, 3.607, 21.668], [-8.383, 2.246, 23.323], [-7.019, 6.268, 23.491], [-5.645, 3.343, 23.353], [-11.065, 1.116, 23.356], [-9.703, 5.09, 23.535], [-15.044, 2.827, 23.55], [-13.707, 6.864, 23.362], [-12.37, 3.945, 23.535], [-1.688, 1.697, 23.584], [-0.361, 5.734, 23.392], [-4.343, 0.503, 23.56], [-2.975, 4.511, 23.413]]}, "structure_relaxed_in_r2scan": {"lattice_angstrom": [[0.0, 6.951, 0.0], [-16.053, 0.0, 0.0], [-4.397, -2.696, 39.674]], "species": ["Pd", "Pd", "Pd", "Pd", "Pd", "Pd", "Pd", "Pd", "Pd", "Pd", "Pd", "Pd", "Ge", "Ti", "Ti", "Ti", "Ti", "Ti", "Ti", "Ti", "Ti", "Ti", "Ti", "Ti", "Ge", "Ge", "Ge", "Ge", "Ge", "Ge", "Ge", "Ge", "Ge", "Ge", "Ge", "Ge", "Ti", "Ge", "Ge", "Ge", "Ge", "Ge", "Ge", "Ge", "Ge", "Ge", "Ge", "Ge", "Ge", "Ge", "Ge", "Ge", "Ge", "Ge", "Ge", "Ge", "Ge", "Ge", "Ge", "Ge", "Ge", "Ge", "Ge", "Ge", "Ge", "Ge", "Ge", "Ge", "Ge", "Ge", "Ge", "Ge", "Ge", "Ge", "Ge", "Ge", "Ge", "Ge", "Ge", "Ge", "Ge", "Ge", "Ge", "Ge", "Ge", "Ge", "Ge", "Ge", "Ge", "Ge", "Ge", "Ge", "Ge", "Ge", "Ge", "Ge", "Ge", "Ge", "Ge", "Ge", "Ge", "Ge", "Ge", "Ge", "Ge", "Ge", "Ge", "Ge", "Ge", "Ge", "Ge", "Ge", "Ge", "Ge", "Ge", "Ge", "Ge", "Ge", "Ge", "Ge", "Ge", "Ge", "Ge", "Ge", "Ge", "Ge", "Ge", "Ge", "Ge", "Ge", "Ge", "Ge", "Ge", "Ti", "Ti", "Ge", "Ge", "Ge", "Ge", "Ti", "Ge", "Ge", "Ge", "Ge", "Ge", "Ge", "Ge", "Ge", "Ti", "Ti", "Ti", "Ti", "Ti", "Ti", "Ti", "Ti", "Ti", "Ti", "Ti", "Ge", "Pd", "Pd", "Pd", "Pd", "Pd", "Pd", "Pd", "Pd", "Pd", "Pd", "Pd", "Pd", "Ti", "Ti", "Ti", "Ti", "Ti", "Ti", "Ti", "Ti", "Ti", "Ti", "Ti", "Ti", "Ti", "Ti", "Ti", "Ti", "Ti", "Ti", "Ti", "Ti", "Ti", "Ti", "Ti", "Ti", "Pd", "Pd", "Pd", "Pd", "Pd", "Pd", "Pd", "Pd", "Pd", "Pd", "Pd", "Pd", "Ti", "Ti", "Ti", "Ti", "Ti", "Ti", "Ti", "Ti", "Ti", "Ti", "Ti", "Ti", "Ti", "Ti", "Ti", "Ti", "Ti", "Ti", "Ti", "Ti", "Ti", "Ti", "Ti", "Ti"], "cartesian_positions_angstrom": [[-4.782, 3.051, -14.761], [-0.508, 1.007, -14.75], [-3.233, 6.812, -14.769], [-2.03, 4.234, -14.652], [-10.074, 0.775, -14.744], [-8.568, 4.387, -14.45], [-7.327, 1.84, -14.659], [-11.29, 3.36, -14.641], [-12.686, 6.51, -14.667], [-13.971, 2.255, -14.58], [-5.902, 5.806, -14.578], [-15.372, 5.189, -14.722], [-2.496, 2.096, -13.404], [-8.129, 6.738, -13.35], [-6.759, 3.5, -12.526], [-10.766, 5.498, -13.082], [-9.329, 2.426, -12.632], [-4.916, 1.175, -12.878], [0.142, 2.559, -12.583], [-11.849, 1.482, -12.68], [-13.284, 4.351, -12.81], [-14.412, 0.267, -12.7], [-4.007, 4.516, -12.638], [-1.702, 6.614, -12.633], [-6.075, 5.947, -11.977], [-15.645, 5.095, -12.202], [-8.754, 4.793, -11.608], [-9.881, 0.238, -11.184], [-7.309, 1.237, -11.164], [-13.781, 2.452, -11.008], [-12.487, 6.302, -11.053], [-11.184, 3.604, -11.124], [-1.741, 4.187, -11.522], [-3.764, 6.585, -10.974], [-0.166, 0.731, -10.785], [-4.928, 2.896, -10.77], [-2.529, 1.934, -10.779], [-7.992, 0.123, -8.852], [-8.073, 4.664, -7.993], [-10.186, 3.452, -8.757], [-14.029, 3.294, -8.651], [-5.968, 3.435, -8.596], [-12.076, 6.794, -8.634], [-2.043, 3.493, -8.704], [-3.998, -0.037, -8.536], [-16.015, -0.046, -8.504], [-10.053, 1.119, -7.876], [-16.05, 4.517, -7.851], [-1.972, 1.155, -7.764], [-6.025, 1.13, -7.75], [-12.096, 4.53, -7.737], [-3.988, 4.598, -7.73], [-14.004, 1.054, -7.719], [-6.02, 1.158, -5.325], [-8.027, 4.634, -5.325], [-2.007, 1.158, -5.325], [-4.013, 4.634, -5.325], [-14.047, 1.158, -5.325], [0.0, 4.634, -5.325], [-10.033, 1.158, -5.325], [-12.04, 4.634, -5.325], [-4.013, 2.317, -4.506], [-6.02, 5.793, -4.506], [0.0, 2.317, -4.506], [-2.007, 5.793, -4.506], [-12.04, 2.317, -4.506], [-14.047, 5.793, -4.506], [-8.027, 2.317, -4.506], [-10.033, 5.793, -4.506], [-4.013, 2.317, -2.048], [-6.02, 5.793, -2.048], [0.0, 2.317, -2.048], [-2.007, 5.793, -2.048], [-12.04, 2.317, -2.048], [-14.047, 5.793, -2.048], [-8.027, 2.317, -2.048], [-10.033, 5.793, -2.048], [-2.007, 3.476, -1.229], [-4.013, 6.951, -1.229], [-14.047, 3.476, -1.229], [0.0, 6.951, -1.229], [-10.033, 3.476, -1.229], [-12.04, 6.951, -1.229], [-6.02, 3.476, -1.229], [-8.027, 6.951, -1.229], [-2.007, 3.476, 1.229], [-4.013, 6.951, 1.229], [-14.047, 3.476, 1.229], [0.0, 6.951, 1.229], [-10.033, 3.476, 1.229], [-12.04, 6.951, 1.229], [-6.02, 3.476, 1.229], [-8.027, 6.951, 1.229], [0.0, 4.634, 2.048], [-2.007, 1.158, 2.048], [-12.04, 4.634, 2.048], [-14.047, 1.158, 2.048], [-8.027, 4.634, 2.048], [-10.033, 1.158, 2.048], [-4.013, 4.634, 2.048], [-6.02, 1.158, 2.048], [0.0, 4.634, 4.506], [-2.007, 1.158, 4.506], [-12.04, 4.634, 4.506], [-14.047, 1.158, 4.506], [-8.027, 4.634, 4.506], [-10.033, 1.158, 4.506], [-4.013, 4.634, 4.506], [-6.02, 1.158, 4.506], [-14.047, 5.793, 5.325], [0.0, 2.317, 5.325], [-10.033, 5.793, 5.325], [-12.04, 2.317, 5.325], [-6.02, 5.793, 5.325], [-8.027, 2.317, 5.325], [-2.007, 5.793, 5.325], [-4.013, 2.317, 5.325], [-10.015, 5.796, 7.734], [-6.086, 5.741, 7.756], [-14.073, 5.817, 7.737], [-16.048, 2.275, 7.751], [-7.992, 2.222, 7.806], [-12.025, 2.306, 7.778], [-1.978, 5.793, 7.875], [-14.069, 3.481, 8.501], [-6.055, 3.463, 8.644], [-10.015, 3.375, 8.67], [-12.04, 0.006, 8.64], [-4.027, 2.26, 7.885], [-1.929, 3.444, 8.643], [-16.035, 0.048, 8.827], [-4.086, 6.801, 8.704], [-7.909, 6.945, 8.987], [-10.1, 5.722, 10.256], [-13.837, 6.278, 10.42], [-14.412, 3.884, 10.89], [-7.979, 4.394, 11.038], [-4.622, 5.885, 11.054], [-6.51, 0.958, 11.128], [-5.67, 3.408, 11.171], [-10.349, 3.165, 11.17], [-1.178, 3.486, 11.056], [-3.392, 2.402, 11.218], [-13.107, 1.694, 11.288], [-15.932, 0.526, 11.599], [-8.749, 0.226, 12.03], [-2.281, 6.487, 12.248], [-11.803, 6.17, 12.098], [-0.098, 5.061, 12.694], [-12.617, 3.87, 12.834], [-6.642, 5.765, 12.916], [-8.008, 2.524, 12.967], [-10.857, 1.447, 12.992], [-1.667, 1.867, 13.085], [-4.461, 0.92, 12.994], [-3.395, 4.346, 13.027], [-9.678, 4.927, 13.025], [-15.117, 2.628, 13.03], [-13.833, 7.027, 13.252], [-5.68, 3.358, 13.736], [-8.92, 0.156, 14.696], [-2.384, 6.512, 14.816], [-11.645, 5.992, 14.729], [-14.411, 4.806, 14.808], [-1.095, 3.735, 14.868], [-10.31, 3.156, 14.88], [-12.994, 2.024, 14.907], [-15.818, 0.694, 14.847], [-6.285, 1.198, 15.02], [-5.051, 5.559, 15.055], [-7.752, 4.408, 15.054], [-3.602, 2.42, 15.094], [-4.318, 0.473, 16.641], [-3.017, 4.555, 16.536], [-1.649, 1.611, 16.53], [-7.039, 6.313, 16.638], [-5.687, 3.389, 16.57], [-11.004, 1.068, 16.39], [-9.721, 5.206, 16.498], [-8.357, 2.233, 16.456], [-13.712, 6.875, 16.43], [-12.372, 4.017, 16.44], [-0.343, 5.682, 16.468], [-15.075, 2.795, 16.431], [-6.382, 1.402, 18.325], [-5.005, 5.384, 18.34], [-3.662, 2.534, 18.312], [-9.073, 0.267, 18.286], [-7.723, 4.242, 18.296], [-13.027, 1.939, 18.198], [-11.725, 6.044, 18.222], [-10.378, 3.107, 18.213], [-15.689, 0.754, 18.249], [-14.38, 4.853, 18.208], [-2.301, 6.535, 18.316], [-0.988, 3.683, 18.258], [-8.376, 2.23, 20.0], [-7.044, 6.288, 19.931], [-5.683, 3.384, 20.001], [-11.06, 1.104, 19.955], [-9.728, 5.153, 19.904], [-15.041, 2.827, 19.852], [-13.705, 6.858, 19.94], [-12.388, 4.001, 19.881], [-1.64, 1.642, 19.907], [-0.309, 5.698, 19.984], [-4.343, 0.502, 19.932], [-2.98, 4.52, 20.007], [-6.336, 1.316, 21.628], [-5.013, 5.437, 21.637], [-3.636, 2.462, 21.667], [-9.044, 0.188, 21.643], [-7.714, 4.302, 21.634], [-13.072, 1.993, 21.53], [-11.7, 5.992, 21.61], [-10.389, 3.153, 21.598], [-15.73, 0.83, 21.612], [-14.378, 4.82, 21.607], [-2.346, 6.601, 21.629], [-0.971, 3.632, 21.646], [-8.37, 2.245, 23.319], [-7.041, 6.292, 23.437], [-5.67, 3.368, 23.305], [-11.086, 1.141, 23.337], [-9.733, 5.128, 23.448], [-15.008, 2.805, 23.46], [-13.697, 6.919, 23.307], [-12.391, 3.943, 23.371], [-1.636, 1.638, 23.502], [-0.349, 5.729, 23.308], [-4.335, 0.456, 23.465], [-2.981, 4.526, 23.359]]}}, {"contact_face": "(110)", "contact_strains_percent": [0.1, -4.0], "area_angstrom2": 83.7, "formula": "Ge90Pd23Ti51", "electron_barrier_eV": 0.47, "hole_barrier_eV": 0.18, "interface_energy_J_per_m2": 0.27, "rough_electron_barriers_at_the_semiconductors_upper_and_lower_faces_from_the_field_in_its_middle_eV": [0.61, 0.34], "depth_of_the_deepest_atom_whose_bonding_differs_from_the_bulks_angstrom": 4.1, "k_mesh": [4, 4, 1], "largest_force_eV_per_angstrom": 0.038, "relaxation_settled": true, "thickest_mixed_layer_angstrom": 3.2, "contact_atoms": 74, "contact_atoms_over_3.6_angstrom_from_the_semiconductors": 34, "structure_from_the_learned_potential": {"lattice_angstrom": [[-8.027, 0.0, 0.0], [2.007, -10.427, 0.0], [-1.483, -1.044, 37.541]], "species": ["Ti", "Pd", "Pd", "Ti", "Ti", "Ti", "Ti", "Ti", "Ti", "Pd", "Ti", "Pd", "Ge", "Ge", "Ge", "Pd", "Pd", "Ti", "Ti", "Ti", "Ti", "Ti", "Ti", "Pd", "Ge", "Ge", "Ge", "Ti", "Ge", "Ge", "Ge", "Ti", "Ti", "Ge", "Ge", "Ge", "Ge", "Ge", "Ge", "Ge", "Ge", "Ge", "Ge", "Ge", "Ge", "Ge", "Ge", "Ge", "Ge", "Ge", "Ge", "Ge", "Ge", "Ge", "Ge", "Ge", "Ge", "Ge", "Ge", "Ge", "Ge", "Ge", "Ge", "Ge", "Ge", "Ge", "Ge", "Ge", "Ge", "Ge", "Ge", "Ge", "Ge", "Ge", "Ge", "Ge", "Ge", "Ge", "Ge", "Ge", "Ge", "Ge", "Ge", "Ge", "Ge", "Ge", "Ge", "Ge", "Ge", "Ge", "Ge", "Ge", "Ge", "Ge", "Ge", "Ge", "Ge", "Ge", "Ge", "Ge", "Ge", "Ge", "Ge", "Ge", "Ge", "Ti", "Ge", "Ge", "Ge", "Pd", "Ge", "Ge", "Ge", "Ti", "Ge", "Ge", "Ti", "Ti", "Pd", "Ti", "Ti", "Ti", "Ti", "Ti", "Ti", "Pd", "Pd", "Ge", "Pd", "Pd", "Ti", "Pd", "Ti", "Ti", "Pd", "Ti", "Ti", "Ti", "Ti", "Ti", "Ti", "Ti", "Ti", "Ti", "Ti", "Ti", "Ti", "Ti", "Pd", "Pd", "Pd", "Pd", "Ti", "Ti", "Ti", "Ti", "Ti", "Ti", "Ti", "Ti", "Pd", "Pd", "Pd", "Pd"], "cartesian_positions_angstrom": [[0.828, -5.388, -15.493], [-2.83, -0.239, -15.505], [-6.363, -2.742, -15.464], [-2.721, -7.977, -15.322], [-5.499, -0.194, -15.291], [-3.695, -2.716, -15.312], [0.072, -8.05, -15.286], [-4.514, -5.339, -15.311], [-1.006, -2.744, -15.25], [-1.909, -5.425, -15.204], [-0.16, -0.134, -15.128], [-5.347, -7.97, -14.957], [-1.573, -9.383, -13.424], [-0.098, -4.398, -13.368], [-5.339, -3.739, -13.283], [-3.583, -6.601, -13.112], [-4.465, -1.35, -13.05], [-6.194, -6.364, -13.027], [-0.981, -6.784, -13.005], [-2.695, -3.976, -12.991], [-4.35, -9.387, -12.892], [-1.897, -1.156, -12.892], [-7.351, -1.932, -12.892], [0.905, -8.875, -12.691], [-2.917, -8.065, -11.158], [-4.501, -5.25, -11.162], [-0.146, -0.075, -11.093], [-6.93, -4.322, -11.091], [-1.234, -3.032, -11.019], [-5.596, -0.655, -10.975], [0.389, -6.883, -10.897], [-3.961, -2.764, -10.596], [-1.99, -5.658, -10.486], [-4.096, -0.013, -8.846], [-3.974, -6.945, -8.797], [-6.069, -3.461, -8.735], [-2.01, -3.363, -8.621], [1.968, -10.377, -8.627], [0.099, -6.973, -8.508], [-4.009, -9.246, -7.81], [-1.986, -5.771, -7.793], [-0.084, -9.319, -7.801], [-4.104, -2.261, -7.79], [-5.928, -5.74, -7.773], [0.027, -2.252, -7.767], [0.0, -2.317, -5.325], [0.0, -9.268, -5.325], [-4.013, -2.317, -5.325], [-4.013, -9.268, -5.325], [-6.02, -5.793, -5.325], [-2.007, -5.793, -5.325], [-6.02, -1.158, -4.506], [-6.02, -8.11, -4.506], [-2.007, -1.158, -4.506], [-2.007, -8.11, -4.506], [-4.013, -4.634, -4.506], [0.0, -4.634, -4.506], [-6.02, -1.158, -2.048], [-6.02, -8.11, -2.048], [-2.007, -1.158, -2.048], [-2.007, -8.11, -2.048], [-4.013, -4.634, -2.048], [0.0, -4.634, -2.048], [-4.013, 0.0, -1.229], [-4.013, -6.951, -1.229], [0.0, 0.0, -1.229], [0.0, -6.951, -1.229], [-2.007, -3.476, -1.229], [-6.02, -3.476, -1.229], [-4.013, 0.0, 1.229], [-4.013, -6.951, 1.229], [0.0, 0.0, 1.229], [0.0, -6.951, 1.229], [-2.007, -3.476, 1.229], [-6.02, -3.476, 1.229], [0.0, -9.268, 2.048], [-2.007, -5.793, 2.048], [-4.013, -9.268, 2.048], [-6.02, -5.793, 2.048], [0.0, -2.317, 2.048], [-4.013, -2.317, 2.048], [0.0, -9.268, 4.506], [-2.007, -5.793, 4.506], [-4.013, -9.268, 4.506], [-6.02, -5.793, 4.506], [0.0, -2.317, 4.506], [-4.013, -2.317, 4.506], [-6.02, -8.11, 5.325], [0.0, -4.634, 5.325], [-2.007, -8.11, 5.325], [-4.013, -4.634, 5.325], [-6.02, -1.158, 5.325], [-2.007, -1.158, 5.325], [-6.051, -8.152, 7.766], [-2.059, -8.087, 7.756], [-2.048, -1.179, 7.779], [-0.058, -4.617, 7.807], [-5.946, -1.096, 7.812], [-3.983, -4.636, 7.826], [-0.016, -6.968, 8.548], [-6.044, -3.455, 8.566], [-0.022, -0.046, 8.611], [-4.093, -7.0, 8.699], [-1.94, -10.341, 8.73], [-1.969, -3.404, 8.93], [-4.043, -4.747, 10.547], [0.176, -7.261, 10.989], [-2.802, -7.708, 11.034], [-6.246, -3.211, 11.039], [-5.273, -7.522, 11.012], [1.8, -10.267, 11.085], [-5.5, -0.657, 11.19], [-0.704, -2.645, 11.231], [-1.254, -9.807, 11.257], [-1.651, -5.343, 11.243], [-3.362, -2.285, 11.298], [-4.008, -9.092, 13.004], [1.016, -8.809, 12.962], [-3.597, -6.22, 12.973], [-7.069, -1.27, 13.166], [-6.159, -6.247, 13.111], [-1.704, -1.088, 13.164], [-2.41, -3.81, 13.285], [-5.082, -3.707, 13.288], [-0.872, -6.538, 13.404], [0.22, -3.839, 13.414], [-4.332, -1.16, 13.466], [-1.454, -9.11, 13.749], [-5.121, -7.703, 15.081], [-6.048, -2.449, 15.467], [-5.904, -10.222, 15.431], [-1.489, -5.064, 15.586], [-4.162, -5.165, 15.452], [-0.681, -2.464, 15.518], [-2.477, 0.008, 15.635], [-6.89, -5.083, 15.528], [-2.539, -7.628, 15.584], [-3.233, -10.312, 15.539], [0.3, -7.756, 15.542], [-3.392, -2.527, 15.568], [-5.884, -6.493, 17.67], [-6.988, -1.172, 17.752], [-2.427, -3.823, 17.76], [-1.496, -9.032, 17.785], [-4.225, -8.95, 17.708], [-5.144, -3.82, 17.73], [-0.592, -6.413, 17.771], [-1.656, -1.195, 17.795], [0.237, -3.764, 17.758], [1.15, -9.072, 17.76], [-4.337, -1.2, 17.72], [-3.234, -6.364, 17.851], [-4.173, -5.125, 20.044], [-3.256, -10.32, 19.947], [-0.709, -2.477, 20.026], [0.369, -7.806, 20.011], [-2.376, -7.703, 20.038], [-3.412, -2.506, 19.957], [-6.877, -5.129, 19.927], [-5.967, -10.271, 20.075], [-6.08, -2.509, 19.987], [-5.003, -7.674, 19.974], [-0.6, -10.363, 20.034], [-1.516, -5.054, 19.958]]}, "structure_relaxed_in_r2scan": {"lattice_angstrom": [[-8.027, 0.0, 0.0], [2.007, -10.427, 0.0], [-1.489, -1.053, 37.549]], "species": ["Ti", "Pd", "Pd", "Ti", "Ti", "Ti", "Ti", "Ti", "Ti", "Pd", "Ti", "Pd", "Ge", "Ge", "Ge", "Pd", "Pd", "Ti", "Ti", "Ti", "Ti", "Ti", "Ti", "Pd", "Ge", "Ge", "Ge", "Ti", "Ge", "Ge", "Ge", "Ti", "Ti", "Ge", "Ge", "Ge", "Ge", "Ge", "Ge", "Ge", "Ge", "Ge", "Ge", "Ge", "Ge", "Ge", "Ge", "Ge", "Ge", "Ge", "Ge", "Ge", "Ge", "Ge", "Ge", "Ge", "Ge", "Ge", "Ge", "Ge", "Ge", "Ge", "Ge", "Ge", "Ge", "Ge", "Ge", "Ge", "Ge", "Ge", "Ge", "Ge", "Ge", "Ge", "Ge", "Ge", "Ge", "Ge", "Ge", "Ge", "Ge", "Ge", "Ge", "Ge", "Ge", "Ge", "Ge", "Ge", "Ge", "Ge", "Ge", "Ge", "Ge", "Ge", "Ge", "Ge", "Ge", "Ge", "Ge", "Ge", "Ge", "Ge", "Ge", "Ge", "Ge", "Ti", "Ge", "Ge", "Ge", "Pd", "Ge", "Ge", "Ge", "Ti", "Ge", "Ge", "Ti", "Ti", "Pd", "Ti", "Ti", "Ti", "Ti", "Ti", "Ti", "Pd", "Pd", "Ge", "Pd", "Pd", "Ti", "Pd", "Ti", "Ti", "Pd", "Ti", "Ti", "Ti", "Ti", "Ti", "Ti", "Ti", "Ti", "Ti", "Ti", "Ti", "Ti", "Ti", "Pd", "Pd", "Pd", "Pd", "Ti", "Ti", "Ti", "Ti", "Ti", "Ti", "Ti", "Ti", "Pd", "Pd", "Pd", "Pd"], "cartesian_positions_angstrom": [[0.86, -5.368, -15.442], [-2.81, -0.251, -15.514], [-6.281, -2.652, -15.428], [-2.699, -7.943, -15.352], [-5.461, -0.149, -15.315], [-3.654, -2.723, -15.295], [0.108, -8.031, -15.312], [-4.489, -5.332, -15.302], [-0.965, -2.713, -15.207], [-1.838, -5.367, -15.23], [-0.113, -0.091, -15.135], [-5.317, -7.953, -14.967], [-1.56, -9.373, -13.459], [-0.16, -4.418, -13.315], [-5.402, -3.777, -13.275], [-3.549, -6.593, -13.093], [-4.498, -1.373, -13.128], [-6.151, -6.37, -12.995], [-0.957, -6.831, -13.046], [-2.73, -3.942, -12.987], [-4.333, -9.349, -12.909], [-1.91, -1.147, -12.896], [-7.384, -2.004, -12.795], [0.94, -8.896, -12.669], [-2.797, -8.101, -11.214], [-4.483, -5.233, -11.156], [-0.073, -0.086, -11.058], [-6.905, -4.41, -11.043], [-1.208, -3.097, -11.03], [-5.524, -0.575, -11.025], [0.406, -6.984, -10.912], [-4.021, -2.727, -10.55], [-1.989, -5.678, -10.494], [-4.106, -0.067, -8.818], [-3.96, -6.945, -8.84], [-6.116, -3.442, -8.745], [-2.04, -3.405, -8.624], [1.957, -10.372, -8.605], [0.082, -6.972, -8.519], [-4.012, -9.247, -7.82], [-2.004, -5.791, -7.778], [-0.104, -9.322, -7.806], [-4.136, -2.303, -7.763], [-5.932, -5.75, -7.791], [-0.015, -2.253, -7.757], [0.0, -2.317, -5.325], [0.0, -9.268, -5.325], [-4.013, -2.317, -5.325], [-4.013, -9.268, -5.325], [-6.02, -5.793, -5.325], [-2.007, -5.793, -5.325], [-6.02, -1.158, -4.506], [-6.02, -8.11, -4.506], [-2.007, -1.158, -4.506], [-2.007, -8.11, -4.506], [-4.013, -4.634, -4.506], [0.0, -4.634, -4.506], [-6.02, -1.158, -2.048], [-6.02, -8.11, -2.048], [-2.007, -1.158, -2.048], [-2.007, -8.11, -2.048], [-4.013, -4.634, -2.048], [0.0, -4.634, -2.048], [-4.013, 0.0, -1.229], [-4.013, -6.951, -1.229], [0.0, 0.0, -1.229], [0.0, -6.951, -1.229], [-2.007, -3.476, -1.229], [-6.02, -3.476, -1.229], [-4.013, 0.0, 1.229], [-4.013, -6.951, 1.229], [0.0, 0.0, 1.229], [0.0, -6.951, 1.229], [-2.007, -3.476, 1.229], [-6.02, -3.476, 1.229], [0.0, -9.268, 2.048], [-2.007, -5.793, 2.048], [-4.013, -9.268, 2.048], [-6.02, -5.793, 2.048], [0.0, -2.317, 2.048], [-4.013, -2.317, 2.048], [0.0, -9.268, 4.506], [-2.007, -5.793, 4.506], [-4.013, -9.268, 4.506], [-6.02, -5.793, 4.506], [0.0, -2.317, 4.506], [-4.013, -2.317, 4.506], [-6.02, -8.11, 5.325], [0.0, -4.634, 5.325], [-2.007, -8.11, 5.325], [-4.013, -4.634, 5.325], [-6.02, -1.158, 5.325], [-2.007, -1.158, 5.325], [-6.065, -8.146, 7.757], [-2.096, -8.098, 7.754], [-2.063, -1.175, 7.78], [-0.061, -4.641, 7.81], [-5.943, -1.113, 7.811], [-3.991, -4.658, 7.82], [-0.05, -6.99, 8.542], [-6.055, -3.473, 8.568], [-0.02, -0.046, 8.588], [-4.116, -6.99, 8.728], [-1.958, -10.343, 8.734], [-1.979, -3.418, 8.875], [-3.982, -4.791, 10.599], [0.168, -7.342, 10.965], [-2.766, -7.673, 11.114], [-6.183, -3.291, 11.058], [-5.251, -7.551, 11.072], [1.804, -10.246, 11.067], [-5.532, -0.644, 11.26], [-0.726, -2.504, 11.129], [-1.292, -9.825, 11.272], [-1.582, -5.333, 11.299], [-3.38, -2.328, 11.332], [-3.992, -9.111, 13.057], [1.043, -8.815, 12.962], [-3.622, -6.211, 13.049], [-7.072, -1.337, 13.223], [-6.196, -6.231, 13.088], [-1.716, -1.08, 13.16], [-2.407, -3.833, 13.343], [-5.115, -3.724, 13.354], [-0.878, -6.6, 13.428], [0.167, -3.935, 13.055], [-4.312, -1.188, 13.512], [-1.433, -9.12, 13.762], [-5.155, -7.69, 15.071], [-5.989, -2.407, 15.578], [-5.87, -10.215, 15.434], [-1.485, -5.069, 15.636], [-4.184, -5.177, 15.484], [-0.641, -2.489, 15.455], [-2.459, 0.011, 15.636], [-6.918, -5.049, 15.477], [-2.545, -7.643, 15.619], [-3.209, -10.308, 15.574], [0.296, -7.732, 15.536], [-3.345, -2.53, 15.579], [-5.908, -6.48, 17.674], [-6.967, -1.166, 17.774], [-2.401, -3.833, 17.783], [-1.483, -9.024, 17.797], [-4.223, -8.933, 17.748], [-5.134, -3.819, 17.742], [-0.595, -6.404, 17.784], [-1.612, -1.21, 17.787], [0.266, -3.758, 17.75], [1.138, -9.081, 17.752], [-4.292, -1.186, 17.748], [-3.242, -6.36, 17.882], [-4.186, -5.112, 20.032], [-3.231, -10.316, 19.958], [-0.693, -2.47, 20.046], [0.386, -7.792, 20.01], [-2.36, -7.697, 20.039], [-3.383, -2.51, 19.979], [-6.889, -5.115, 19.948], [-5.944, -10.25, 20.064], [-6.053, -2.504, 19.988], [-4.989, -7.644, 20.014], [-0.574, -10.372, 20.003], [-1.526, -5.072, 20.021]]}}, {"contact_face": "(101)", "contact_strains_percent": [1.0, -2.2], "area_angstrom2": 111.6, "formula": "Ge121Pd32Ti70", "electron_barrier_eV": 0.5, "hole_barrier_eV": 0.15, "interface_energy_J_per_m2": 0.37, "rough_electron_barriers_at_the_semiconductors_upper_and_lower_faces_from_the_field_in_its_middle_eV": [0.66, 0.35], "depth_of_the_deepest_atom_whose_bonding_differs_from_the_bulks_angstrom": 4.1, "k_mesh": [4, 2, 1], "largest_force_eV_per_angstrom": 0.079, "relaxation_settled": true, "thickest_mixed_layer_angstrom": 2.9, "contact_atoms": 102, "contact_atoms_over_3.6_angstrom_from_the_semiconductors": 47, "structure_from_the_learned_potential": {"lattice_angstrom": [[0.0, 6.951, 0.0], [-16.053, 0.0, 0.0], [5.125, -2.026, 38.494]], "species": ["Pd", "Pd", "Pd", "Pd", "Pd", "Ti", "Pd", "Pd", "Ti", "Ti", "Ti", "Ti", "Ti", "Ti", "Ge", "Ge", "Ge", "Ti", "Ti", "Ti", "Ti", "Ge", "Ti", "Ge", "Pd", "Ge", "Ge", "Ge", "Pd", "Ti", "Pd", "Pd", "Ti", "Ti", "Ge", "Ge", "Ge", "Ge", "Ge", "Ge", "Ge", "Ge", "Ge", "Ge", "Ge", "Ge", "Ge", "Ge", "Ge", "Ge", "Ge", "Ge", "Ge", "Ge", "Ge", "Ge", "Ge", "Ge", "Ge", "Ge", "Ge", "Ge", "Ge", "Ge", "Ge", "Ge", "Ge", "Ge", "Ge", "Ge", "Ge", "Ge", "Ge", "Ge", "Ge", "Ge", "Ge", "Ge", "Ge", "Ge", "Ge", "Ge", "Ge", "Ge", "Ge", "Ge", "Ge", "Ge", "Ge", "Ge", "Ge", "Ge", "Ge", "Ge", "Ge", "Ge", "Ge", "Ge", "Ge", "Ge", "Ge", "Ge", "Ge", "Ge", "Ge", "Ge", "Ge", "Ge", "Ge", "Ge", "Ge", "Ge", "Ge", "Ge", "Ge", "Ge", "Ge", "Ge", "Ge", "Ge", "Ge", "Ge", "Ge", "Ge", "Ge", "Ge", "Ge", "Ge", "Ge", "Ge", "Ge", "Ge", "Ge", "Ge", "Ge", "Ge", "Ti", "Ge", "Ti", "Ge", "Ge", "Ti", "Ge", "Ge", "Ti", "Pd", "Ti", "Ge", "Ge", "Ti", "Ge", "Ti", "Ti", "Ge", "Ge", "Ti", "Ti", "Ge", "Ti", "Ti", "Ti", "Pd", "Pd", "Pd", "Pd", "Pd", "Pd", "Ti", "Ti", "Ti", "Ti", "Ti", "Ti", "Ti", "Ti", "Ti", "Ti", "Ti", "Ti", "Ti", "Ti", "Pd", "Pd", "Pd", "Pd", "Pd", "Pd", "Pd", "Ti", "Ti", "Ti", "Ti", "Ti", "Ti", "Ti", "Ti", "Ti", "Ti", "Ti", "Ti", "Ti", "Ti", "Pd", "Pd", "Pd", "Pd", "Pd", "Pd", "Pd", "Ti", "Ti", "Ti", "Ti", "Ti", "Ti", "Ti", "Ti", "Ti", "Ti", "Ti", "Ti", "Ti", "Ti"], "cartesian_positions_angstrom": [[-10.97, 1.623, -14.367], [-6.659, 5.586, -14.271], [-4.156, 0.79, -14.186], [-2.033, 2.769, -14.224], [-13.458, 6.236, -14.313], [-15.829, 4.5, -14.201], [-8.79, 3.586, -13.97], [-15.929, 0.029, -13.524], [-13.417, 1.806, -13.333], [-9.129, 6.113, -13.24], [-11.378, 4.071, -13.128], [-4.374, 3.306, -13.066], [-2.223, 5.384, -12.95], [-6.728, 1.206, -12.835], [-4.787, 5.866, -12.567], [-11.567, 6.641, -12.532], [-13.987, 4.261, -12.489], [-16.086, 2.318, -12.373], [-9.479, 1.815, -12.12], [-6.959, 4.205, -11.886], [-3.365, 0.881, -11.465], [-2.106, 3.259, -11.425], [-14.201, 6.856, -11.455], [-0.9, 6.967, -11.208], [-9.542, 4.246, -11.159], [-11.805, 1.704, -11.018], [-8.315, 6.752, -10.944], [-5.388, 2.376, -10.831], [-14.108, 2.496, -10.723], [-15.945, 4.617, -10.564], [-12.475, 5.046, -10.61], [-5.886, 6.739, -10.421], [-3.876, 4.776, -10.38], [-7.798, 2.172, -9.681], [-6.171, 4.302, -9.226], [-12.102, 0.047, -8.867], [-10.112, 3.448, -8.862], [-1.962, 3.473, -8.776], [-15.989, 6.97, -8.775], [-3.933, 0.126, -8.767], [-14.064, 3.577, -8.535], [-8.105, 6.836, -8.434], [-14.026, 1.194, -7.826], [-6.027, 1.296, -7.849], [-1.931, 1.185, -7.836], [-10.14, 1.162, -7.808], [-12.008, 4.706, -7.812], [-3.976, 4.731, -7.781], [-0.044, 4.718, -7.756], [-8.147, 4.503, -7.726], [-6.02, 1.158, -5.325], [-8.027, 4.634, -5.325], [-2.007, 1.158, -5.325], [-4.013, 4.634, -5.325], [-14.047, 1.158, -5.325], [0.0, 4.634, -5.325], [-10.033, 1.158, -5.325], [-12.04, 4.634, -5.325], [-4.013, 2.317, -4.506], [-6.02, 5.793, -4.506], [0.0, 2.317, -4.506], [-2.007, 5.793, -4.506], [-12.04, 2.317, -4.506], [-14.047, 5.793, -4.506], [-8.027, 2.317, -4.506], [-10.033, 5.793, -4.506], [-4.013, 2.317, -2.048], [-6.02, 5.793, -2.048], [0.0, 2.317, -2.048], [-2.007, 5.793, -2.048], [-12.04, 2.317, -2.048], [-14.047, 5.793, -2.048], [-8.027, 2.317, -2.048], [-10.033, 5.793, -2.048], [-2.007, 3.476, -1.229], [-4.013, 6.951, -1.229], [-14.047, 3.476, -1.229], [0.0, 6.951, -1.229], [-10.033, 3.476, -1.229], [-12.04, 6.951, -1.229], [-6.02, 3.476, -1.229], [-8.027, 6.951, -1.229], [-2.007, 3.476, 1.229], [-4.013, 6.951, 1.229], [-14.047, 3.476, 1.229], [0.0, 6.951, 1.229], [-10.033, 3.476, 1.229], [-12.04, 6.951, 1.229], [-6.02, 3.476, 1.229], [-8.027, 6.951, 1.229], [0.0, 4.634, 2.048], [-2.007, 1.158, 2.048], [-12.04, 4.634, 2.048], [-14.047, 1.158, 2.048], [-8.027, 4.634, 2.048], [-10.033, 1.158, 2.048], [-4.013, 4.634, 2.048], [-6.02, 1.158, 2.048], [0.0, 4.634, 4.506], [-2.007, 1.158, 4.506], [-12.04, 4.634, 4.506], [-14.047, 1.158, 4.506], [-8.027, 4.634, 4.506], [-10.033, 1.158, 4.506], [-4.013, 4.634, 4.506], [-6.02, 1.158, 4.506], [-14.047, 5.793, 5.325], [0.0, 2.317, 5.325], [-10.033, 5.793, 5.325], [-12.04, 2.317, 5.325], [-6.02, 5.793, 5.325], [-8.027, 2.317, 5.325], [-2.007, 5.793, 5.325], [-4.013, 2.317, 5.325], [-3.925, 2.318, 7.711], [-6.007, 5.794, 7.764], [-7.997, 2.362, 7.766], [-14.034, 5.813, 7.789], [-2.048, 5.648, 7.827], [-0.069, 2.307, 7.815], [-12.002, 2.338, 7.817], [-10.016, 5.806, 7.893], [-5.939, 3.456, 8.548], [-4.023, 6.968, 8.541], [-14.053, 3.476, 8.545], [-0.078, 6.898, 8.581], [-7.952, 0.082, 8.613], [-12.028, 0.052, 8.756], [-9.982, 3.456, 8.754], [-2.035, 3.366, 8.905], [-5.121, 2.919, 10.885], [-4.471, 0.39, 10.937], [-7.178, 0.519, 10.943], [-14.04, 4.025, 10.934], [-0.836, 7.039, 10.968], [-13.037, 6.345, 11.084], [-10.724, 0.563, 11.356], [-10.011, 3.163, 11.299], [-2.424, 2.354, 11.459], [-0.977, 4.607, 11.883], [-8.844, 5.748, 11.875], [-6.171, 5.345, 12.149], [-12.374, 2.482, 12.026], [-14.818, 0.751, 12.041], [-11.344, 5.0, 12.557], [-8.56, 1.648, 12.688], [-2.863, 6.328, 12.683], [-3.968, 3.988, 12.929], [-6.451, 2.9, 13.182], [-15.242, 3.082, 13.046], [-1.482, 1.341, 13.741], [-12.844, 0.489, 13.853], [-15.906, 6.047, 13.935], [-10.096, -0.022, 14.001], [-13.651, 4.953, 13.95], [-8.534, 4.386, 14.05], [-10.727, 2.568, 14.121], [-5.076, 6.247, 14.21], [-4.036, 1.731, 14.284], [-1.727, 3.83, 14.298], [-7.468, 0.155, 14.56], [-13.107, 2.889, 15.163], [-15.509, 1.42, 15.346], [-11.252, 5.116, 15.294], [-4.053, 4.258, 15.565], [-2.022, 6.319, 15.501], [-6.342, 2.385, 15.621], [-15.722, 4.025, 16.127], [-6.644, 4.96, 16.193], [-11.208, 0.849, 16.295], [-2.034, 1.944, 16.375], [-8.924, 2.794, 16.305], [-13.618, 5.963, 16.333], [-4.439, 6.936, 16.505], [-13.744, 1.553, 17.269], [-11.47, 3.429, 17.238], [-6.956, 0.542, 17.426], [-9.164, 5.562, 16.96], [-4.525, 2.515, 17.445], [-0.022, 6.546, 17.294], [-2.217, 4.494, 17.376], [-2.468, 0.106, 18.334], [-0.137, 2.181, 18.208], [-11.62, 5.98, 18.159], [-13.963, 4.11, 18.238], [-9.429, 1.088, 18.328], [-4.791, 5.058, 18.341], [-7.05, 3.094, 18.32], [-0.318, 4.648, 19.344], [-14.117, 6.644, 19.301], [-9.566, 3.652, 19.208], [-11.868, 1.63, 19.301], [-7.298, 5.56, 19.268], [-2.582, 2.615, 19.391], [-4.948, 0.613, 19.395], [-14.413, 2.313, 20.28], [-12.122, 4.287, 20.209], [-7.506, 1.19, 20.3], [-9.827, 6.208, 20.222], [-5.186, 3.22, 20.319], [-0.587, 0.314, 20.308], [-2.857, 5.216, 20.327], [-3.028, 0.79, 21.344], [-0.794, 2.851, 21.426], [-12.301, 6.818, 21.346], [-14.567, 4.871, 21.366], [-10.032, 1.801, 21.285], [-5.318, 5.741, 21.318], [-7.708, 3.656, 21.272], [-0.954, 5.405, 22.378], [-14.781, 0.48, 22.337], [-10.19, 4.279, 22.18], [-12.516, 2.437, 22.26], [-7.831, 6.163, 22.227], [-3.304, 3.342, 22.338], [-5.53, 1.352, 22.32], [-14.996, 3.08, 23.335], [-12.729, 5.024, 23.26], [-8.101, 1.753, 23.241], [-10.345, 6.87, 23.182], [-5.86, 3.932, 23.252], [-1.239, 1.007, 23.421], [-3.414, 5.964, 23.348]]}, "structure_relaxed_in_r2scan": {"lattice_angstrom": [[0.0, 6.951, 0.0], [-16.053, 0.0, 0.0], [5.214, -2.082, 38.412]], "species": ["Pd", "Pd", "Pd", "Pd", "Pd", "Ti", "Pd", "Pd", "Ti", "Ti", "Ti", "Ti", "Ti", "Ti", "Ge", "Ge", "Ge", "Ti", "Ti", "Ti", "Ti", "Ge", "Ti", "Ge", "Pd", "Ge", "Ge", "Ge", "Pd", "Ti", "Pd", "Pd", "Ti", "Ti", "Ge", "Ge", "Ge", "Ge", "Ge", "Ge", "Ge", "Ge", "Ge", "Ge", "Ge", "Ge", "Ge", "Ge", "Ge", "Ge", "Ge", "Ge", "Ge", "Ge", "Ge", "Ge", "Ge", "Ge", "Ge", "Ge", "Ge", "Ge", "Ge", "Ge", "Ge", "Ge", "Ge", "Ge", "Ge", "Ge", "Ge", "Ge", "Ge", "Ge", "Ge", "Ge", "Ge", "Ge", "Ge", "Ge", "Ge", "Ge", "Ge", "Ge", "Ge", "Ge", "Ge", "Ge", "Ge", "Ge", "Ge", "Ge", "Ge", "Ge", "Ge", "Ge", "Ge", "Ge", "Ge", "Ge", "Ge", "Ge", "Ge", "Ge", "Ge", "Ge", "Ge", "Ge", "Ge", "Ge", "Ge", "Ge", "Ge", "Ge", "Ge", "Ge", "Ge", "Ge", "Ge", "Ge", "Ge", "Ge", "Ge", "Ge", "Ge", "Ge", "Ge", "Ge", "Ge", "Ge", "Ge", "Ge", "Ge", "Ge", "Ge", "Ge", "Ti", "Ge", "Ti", "Ge", "Ge", "Ti", "Ge", "Ge", "Ti", "Pd", "Ti", "Ge", "Ge", "Ti", "Ge", "Ti", "Ti", "Ge", "Ge", "Ti", "Ti", "Ge", "Ti", "Ti", "Ti", "Pd", "Pd", "Pd", "Pd", "Pd", "Pd", "Ti", "Ti", "Ti", "Ti", "Ti", "Ti", "Ti", "Ti", "Ti", "Ti", "Ti", "Ti", "Ti", "Ti", "Pd", "Pd", "Pd", "Pd", "Pd", "Pd", "Pd", "Ti", "Ti", "Ti", "Ti", "Ti", "Ti", "Ti", "Ti", "Ti", "Ti", "Ti", "Ti", "Ti", "Ti", "Pd", "Pd", "Pd", "Pd", "Pd", "Pd", "Pd", "Ti", "Ti", "Ti", "Ti", "Ti", "Ti", "Ti", "Ti", "Ti", "Ti", "Ti", "Ti", "Ti", "Ti"], "cartesian_positions_angstrom": [[-11.019, 1.663, -14.339], [-6.662, 5.572, -14.29], [-4.221, 0.75, -14.235], [-2.104, 2.771, -14.268], [-13.503, 6.217, -14.257], [-15.998, 4.297, -14.146], [-8.806, 3.556, -13.977], [-15.971, -0.188, -13.342], [-13.471, 1.765, -13.286], [-9.133, 6.077, -13.205], [-11.421, 4.076, -13.131], [-4.427, 3.296, -13.123], [-2.312, 5.388, -13.013], [-6.766, 1.226, -12.849], [-4.832, 5.848, -12.597], [-11.548, 6.674, -12.465], [-14.053, 4.329, -12.479], [-16.126, 2.144, -12.291], [-9.536, 1.804, -12.087], [-6.945, 4.295, -11.782], [-3.429, 0.903, -11.563], [-2.14, 3.227, -11.535], [-14.141, 6.834, -11.291], [-1.106, 6.839, -11.108], [-9.555, 4.214, -11.176], [-11.843, 1.703, -10.933], [-8.331, 6.768, -10.915], [-5.397, 2.375, -10.875], [-14.134, 2.558, -10.755], [-16.003, 4.567, -10.568], [-12.375, 4.959, -10.635], [-5.883, 6.746, -10.438], [-3.729, 4.912, -10.431], [-7.776, 2.208, -9.707], [-6.089, 4.358, -9.213], [-12.097, 0.02, -8.851], [-10.073, 3.459, -8.852], [-1.966, 3.553, -8.756], [-15.972, 6.962, -8.807], [-3.927, 0.22, -8.803], [-14.072, 3.519, -8.517], [-8.108, 6.882, -8.395], [-14.021, 1.158, -7.793], [-6.014, 1.334, -7.826], [-1.91, 1.238, -7.843], [-10.16, 1.183, -7.792], [-12.018, 4.662, -7.815], [-3.952, 4.82, -7.785], [-0.017, 4.727, -7.745], [-8.079, 4.523, -7.738], [-6.02, 1.158, -5.325], [-8.027, 4.634, -5.325], [-2.007, 1.158, -5.325], [-4.013, 4.634, -5.325], [-14.047, 1.158, -5.325], [0.0, 4.634, -5.325], [-10.033, 1.158, -5.325], [-12.04, 4.634, -5.325], [-4.013, 2.317, -4.506], [-6.02, 5.793, -4.506], [0.0, 2.317, -4.506], [-2.007, 5.793, -4.506], [-12.04, 2.317, -4.506], [-14.047, 5.793, -4.506], [-8.027, 2.317, -4.506], [-10.033, 5.793, -4.506], [-4.013, 2.317, -2.048], [-6.02, 5.793, -2.048], [0.0, 2.317, -2.048], [-2.007, 5.793, -2.048], [-12.04, 2.317, -2.048], [-14.047, 5.793, -2.048], [-8.027, 2.317, -2.048], [-10.033, 5.793, -2.048], [-2.007, 3.476, -1.229], [-4.013, 6.951, -1.229], [-14.047, 3.476, -1.229], [0.0, 6.951, -1.229], [-10.033, 3.476, -1.229], [-12.04, 6.951, -1.229], [-6.02, 3.476, -1.229], [-8.027, 6.951, -1.229], [-2.007, 3.476, 1.229], [-4.013, 6.951, 1.229], [-14.047, 3.476, 1.229], [0.0, 6.951, 1.229], [-10.033, 3.476, 1.229], [-12.04, 6.951, 1.229], [-6.02, 3.476, 1.229], [-8.027, 6.951, 1.229], [0.0, 4.634, 2.048], [-2.007, 1.158, 2.048], [-12.04, 4.634, 2.048], [-14.047, 1.158, 2.048], [-8.027, 4.634, 2.048], [-10.033, 1.158, 2.048], [-4.013, 4.634, 2.048], [-6.02, 1.158, 2.048], [0.0, 4.634, 4.506], [-2.007, 1.158, 4.506], [-12.04, 4.634, 4.506], [-14.047, 1.158, 4.506], [-8.027, 4.634, 4.506], [-10.033, 1.158, 4.506], [-4.013, 4.634, 4.506], [-6.02, 1.158, 4.506], [-14.047, 5.793, 5.325], [0.0, 2.317, 5.325], [-10.033, 5.793, 5.325], [-12.04, 2.317, 5.325], [-6.02, 5.793, 5.325], [-8.027, 2.317, 5.325], [-2.007, 5.793, 5.325], [-4.013, 2.317, 5.325], [-3.915, 2.336, 7.718], [-5.998, 5.814, 7.772], [-7.996, 2.362, 7.76], [-14.054, 5.819, 7.791], [-2.051, 5.678, 7.825], [-0.06, 2.332, 7.815], [-12.034, 2.325, 7.793], [-10.063, 5.802, 7.845], [-5.941, 3.463, 8.54], [-4.018, 6.992, 8.565], [-14.04, 3.488, 8.558], [-0.075, 6.922, 8.573], [-8.016, 0.05, 8.502], [-12.058, 0.039, 8.747], [-10.009, 3.449, 8.631], [-2.029, 3.395, 8.898], [-5.17, 2.864, 10.874], [-4.451, 0.471, 10.98], [-7.696, 0.217, 10.907], [-13.96, 3.992, 10.958], [-0.795, 7.127, 10.96], [-12.943, 6.328, 11.109], [-10.561, 0.427, 11.317], [-10.002, 3.04, 11.109], [-2.351, 2.373, 11.433], [-0.941, 4.704, 11.882], [-8.95, 5.309, 11.838], [-6.165, 5.431, 12.042], [-12.257, 2.419, 12.009], [-14.763, 0.711, 12.146], [-11.399, 4.865, 12.624], [-8.53, 1.702, 12.755], [-2.847, 6.372, 12.702], [-3.941, 4.021, 12.792], [-6.472, 3.019, 13.125], [-15.224, 3.149, 13.029], [-1.458, 1.38, 13.736], [-12.832, 0.519, 13.929], [-15.936, 6.057, 14.054], [-10.106, -0.043, 13.946], [-13.677, 5.011, 13.913], [-8.48, 4.453, 14.226], [-10.609, 2.582, 14.194], [-5.173, 6.3, 14.185], [-4.002, 1.758, 14.283], [-1.734, 3.864, 14.289], [-7.553, 0.249, 14.69], [-13.03, 2.957, 15.093], [-15.458, 1.474, 15.288], [-11.204, 5.156, 15.379], [-4.076, 4.297, 15.453], [-2.07, 6.382, 15.488], [-6.336, 2.448, 15.559], [-15.749, 4.018, 16.152], [-6.65, 4.998, 16.274], [-11.163, 0.86, 16.296], [-2.043, 1.972, 16.354], [-8.89, 2.79, 16.346], [-13.603, 5.958, 16.323], [-4.463, 6.98, 16.462], [-13.712, 1.569, 17.21], [-11.442, 3.453, 17.238], [-6.942, 0.566, 17.433], [-9.14, 5.538, 17.11], [-4.539, 2.554, 17.401], [-0.032, 6.56, 17.257], [-2.238, 4.524, 17.324], [-2.474, 0.128, 18.31], [-0.129, 2.155, 18.212], [-11.65, 6.026, 18.217], [-13.934, 4.094, 18.237], [-9.382, 1.061, 18.381], [-4.761, 5.09, 18.34], [-7.03, 3.108, 18.313], [-0.319, 4.639, 19.285], [-14.124, 6.648, 19.249], [-9.534, 3.618, 19.222], [-11.846, 1.62, 19.262], [-7.258, 5.556, 19.293], [-2.602, 2.628, 19.338], [-4.926, 0.636, 19.365], [-14.372, 2.285, 20.219], [-12.075, 4.257, 20.194], [-7.454, 1.183, 20.293], [-9.779, 6.155, 20.238], [-5.166, 3.231, 20.3], [-0.584, 0.286, 20.255], [-2.837, 5.209, 20.289], [-3.023, 0.781, 21.338], [-0.765, 2.802, 21.313], [-12.252, 6.756, 21.29], [-14.518, 4.835, 21.299], [-9.995, 1.71, 21.281], [-5.287, 5.732, 21.289], [-7.679, 3.629, 21.266], [-0.929, 5.353, 22.301], [-14.744, 0.423, 22.246], [-10.146, 4.184, 22.192], [-12.468, 2.408, 22.166], [-7.786, 6.136, 22.199], [-3.265, 3.318, 22.28], [-5.51, 1.342, 22.289], [-14.944, 3.016, 23.22], [-12.632, 4.993, 23.212], [-8.081, 1.701, 23.229], [-10.275, 6.734, 23.201], [-5.809, 3.904, 23.232], [-1.186, 0.941, 23.334], [-3.379, 5.892, 23.313]]}}, {"contact_face": "(101)", "contact_strains_percent": [1.0, -2.2], "area_angstrom2": 111.6, "formula": "Ge125Pd28Ti63", "electron_barrier_eV": 0.6, "hole_barrier_eV": 0.05, "interface_energy_J_per_m2": 0.3, "depth_of_the_deepest_atom_whose_bonding_differs_from_the_bulks_angstrom": 4.2, "k_mesh": [4, 2, 1], "largest_force_eV_per_angstrom": 0.053, "relaxation_settled": true, "thickest_mixed_layer_angstrom": 3.7, "contact_atoms": 91, "contact_atoms_over_3.6_angstrom_from_the_semiconductors": 38, "structure_from_the_learned_potential": {"lattice_angstrom": [[0.0, 6.951, 0.0], [-16.053, 0.0, 0.0], [5.079, 0.061, 38.104]], "species": ["Ti", "Ti", "Ti", "Ti", "Ti", "Ti", "Ti", "Ti", "Ti", "Ti", "Ti", "Ti", "Ti", "Ti", "Pd", "Pd", "Ge", "Ge", "Pd", "Pd", "Pd", "Ge", "Ti", "Ti", "Ti", "Ti", "Ti", "Pd", "Ge", "Ti", "Pd", "Ge", "Ti", "Ge", "Ge", "Ge", "Ge", "Ge", "Ge", "Ge", "Ge", "Ti", "Ge", "Ge", "Ge", "Ge", "Ge", "Ge", "Ge", "Ge", "Ge", "Ge", "Ge", "Ge", "Ge", "Ge", "Ge", "Ge", "Ge", "Ge", "Ge", "Ge", "Ge", "Ge", "Ge", "Ge", "Ge", "Ge", "Ge", "Ge", "Ge", "Ge", "Ge", "Ge", "Ge", "Ge", "Ge", "Ge", "Ge", "Ge", "Ge", "Ge", "Ge", "Ge", "Ge", "Ge", "Ge", "Ge", "Ge", "Ge", "Ge", "Ge", "Ge", "Ge", "Ge", "Ge", "Ge", "Ge", "Ge", "Ge", "Ge", "Ge", "Ge", "Ge", "Ge", "Ge", "Ge", "Ge", "Ge", "Ge", "Ge", "Ge", "Ge", "Ge", "Ge", "Ge", "Ge", "Ge", "Ge", "Ge", "Ge", "Ge", "Ge", "Ge", "Ge", "Ge", "Ge", "Ge", "Ge", "Ge", "Ge", "Ge", "Ge", "Ge", "Ge", "Ge", "Ge", "Ge", "Ge", "Ge", "Ge", "Ge", "Ge", "Ge", "Ge", "Ti", "Ge", "Ge", "Ge", "Ge", "Ge", "Ge", "Ge", "Ti", "Ti", "Ti", "Ti", "Ti", "Ti", "Ge", "Ti", "Ti", "Ti", "Ti", "Pd", "Ti", "Ti", "Ge", "Pd", "Pd", "Pd", "Pd", "Pd", "Pd", "Ti", "Ti", "Ti", "Ti", "Ti", "Ti", "Ti", "Ti", "Ti", "Ti", "Ti", "Ti", "Ti", "Ti", "Pd", "Pd", "Pd", "Pd", "Pd", "Pd", "Pd", "Ti", "Ti", "Ti", "Ti", "Ti", "Ti", "Ti", "Ti", "Ti", "Ti", "Ti", "Ti", "Ti", "Ti", "Pd", "Pd", "Pd", "Pd", "Pd", "Pd", "Pd"], "cartesian_positions_angstrom": [[-12.379, 5.615, -15.931], [-7.738, 2.639, -15.937], [-0.94, 1.607, -15.897], [-3.167, 6.422, -15.822], [-10.126, 0.808, -15.853], [-5.389, 4.537, -15.753], [-14.838, 3.574, -15.717], [-14.535, 0.913, -14.976], [-5.23, 2.007, -14.864], [-7.655, 6.982, -14.811], [-9.905, 5.231, -14.796], [-12.208, 3.063, -14.769], [-2.696, 3.933, -14.698], [-0.593, 6.082, -14.64], [-2.9, 1.302, -14.135], [-12.072, 0.346, -14.068], [-14.038, 5.302, -13.965], [-9.508, 2.812, -13.977], [-7.313, 4.504, -13.918], [-5.152, 6.384, -13.873], [-7.074, 1.832, -13.134], [-14.357, 2.548, -13.099], [-0.676, 1.623, -12.93], [-9.911, 0.641, -12.67], [-4.635, 3.904, -12.68], [-11.742, 4.85, -12.61], [-2.558, 5.968, -12.616], [-16.049, 4.376, -12.516], [-9.225, 5.164, -12.172], [-14.193, 6.946, -12.075], [-12.276, 2.278, -11.896], [-3.529, 1.598, -11.795], [-7.187, 6.457, -11.614], [-2.079, 3.642, -11.363], [-0.504, 6.592, -11.208], [-4.642, 6.264, -11.088], [-13.883, 4.247, -11.056], [-6.644, 3.987, -11.054], [-11.828, 6.935, -10.971], [-8.292, 1.757, -10.926], [-10.287, 3.216, -10.856], [-5.77, 1.639, -10.41], [-7.933, 6.876, -8.875], [-2.006, 3.502, -8.794], [-0.021, 6.906, -8.736], [-3.995, 6.927, -8.652], [-14.084, 3.52, -8.666], [-11.977, 6.946, -8.553], [-6.008, 3.486, -8.533], [-10.062, 3.453, -8.452], [-1.982, 1.194, -7.858], [-14.048, 1.16, -7.859], [-0.043, 4.629, -7.802], [-3.971, 4.619, -7.785], [-9.921, 1.097, -7.784], [-8.024, 4.638, -7.761], [-12.088, 4.629, -7.747], [-6.037, 1.064, -7.738], [-6.02, 1.158, -5.325], [-8.027, 4.634, -5.325], [-2.007, 1.158, -5.325], [-4.013, 4.634, -5.325], [-14.047, 1.158, -5.325], [0.0, 4.634, -5.325], [-10.033, 1.158, -5.325], [-12.04, 4.634, -5.325], [-4.013, 2.317, -4.506], [-6.02, 5.793, -4.506], [0.0, 2.317, -4.506], [-2.007, 5.793, -4.506], [-12.04, 2.317, -4.506], [-14.047, 5.793, -4.506], [-8.027, 2.317, -4.506], [-10.033, 5.793, -4.506], [-4.013, 2.317, -2.048], [-6.02, 5.793, -2.048], [0.0, 2.317, -2.048], [-2.007, 5.793, -2.048], [-12.04, 2.317, -2.048], [-14.047, 5.793, -2.048], [-8.027, 2.317, -2.048], [-10.033, 5.793, -2.048], [-2.007, 3.476, -1.229], [-4.013, 6.951, -1.229], [-14.047, 3.476, -1.229], [0.0, 6.951, -1.229], [-10.033, 3.476, -1.229], [-12.04, 6.951, -1.229], [-6.02, 3.476, -1.229], [-8.027, 6.951, -1.229], [-2.007, 3.476, 1.229], [-4.013, 6.951, 1.229], [-14.047, 3.476, 1.229], [0.0, 6.951, 1.229], [-10.033, 3.476, 1.229], [-12.04, 6.951, 1.229], [-6.02, 3.476, 1.229], [-8.027, 6.951, 1.229], [0.0, 4.634, 2.048], [-2.007, 1.158, 2.048], [-12.04, 4.634, 2.048], [-14.047, 1.158, 2.048], [-8.027, 4.634, 2.048], [-10.033, 1.158, 2.048], [-4.013, 4.634, 2.048], [-6.02, 1.158, 2.048], [0.0, 4.634, 4.506], [-2.007, 1.158, 4.506], [-12.04, 4.634, 4.506], [-14.047, 1.158, 4.506], [-8.027, 4.634, 4.506], [-10.033, 1.158, 4.506], [-4.013, 4.634, 4.506], [-6.02, 1.158, 4.506], [-14.047, 5.793, 5.325], [0.0, 2.317, 5.325], [-10.033, 5.793, 5.325], [-12.04, 2.317, 5.325], [-6.02, 5.793, 5.325], [-8.027, 2.317, 5.325], [-2.007, 5.793, 5.325], [-4.013, 2.317, 5.325], [-12.058, 2.315, 7.76], [-8.034, 2.201, 7.754], [-9.93, 5.815, 7.792], [-0.058, 2.316, 7.792], [-6.077, 5.87, 7.803], [-2.034, 5.809, 7.797], [-14.037, 5.792, 7.826], [-4.032, 2.335, 7.815], [-10.002, 3.441, 8.502], [-11.966, 6.954, 8.563], [-6.086, 3.521, 8.477], [-0.005, 6.935, 8.62], [-14.102, 3.445, 8.613], [-4.037, 0.014, 8.682], [-2.049, 3.522, 8.706], [-8.029, 6.946, 8.916], [-9.547, 2.554, 10.737], [-11.17, 0.504, 10.813], [-5.79, 3.684, 10.867], [-14.64, 2.907, 10.965], [-16.024, -0.046, 11.103], [-4.087, -0.038, 11.191], [-2.329, 4.006, 11.202], [-8.665, 0.15, 11.586], [-5.867, 1.445, 11.983], [-9.893, 4.541, 12.161], [-12.57, 1.977, 12.175], [-13.934, 6.599, 12.443], [-0.101, 4.524, 12.352], [-6.967, 5.319, 12.376], [-2.716, 1.936, 12.519], [-7.869, 2.825, 12.798], [-2.028, 6.355, 12.757], [-4.366, 4.516, 12.816], [-15.906, 1.752, 12.978], [-11.414, 6.282, 13.2], [-13.672, 4.03, 13.283], [-9.247, 0.906, 13.922], [-6.632, 0.267, 14.274], [-11.064, 3.22, 14.207], [-8.802, 5.337, 14.383], [-1.971, 3.954, 14.274], [-4.588, 2.177, 14.293], [-15.764, 6.177, 14.359], [-13.546, 1.258, 14.511], [-3.924, 6.307, 14.798], [-6.227, 4.487, 14.785], [-1.863, 1.294, 14.889], [-15.514, 3.604, 15.294], [-13.188, 5.59, 15.352], [-8.572, 2.828, 15.465], [-11.141, 0.649, 15.564], [-3.969, 3.999, 16.309], [-1.691, 5.904, 16.294], [-10.759, 5.073, 16.336], [-13.052, 3.122, 16.347], [-15.609, 1.126, 16.321], [-8.484, 0.258, 16.462], [-6.199, 2.171, 16.418], [-12.996, 0.532, 17.35], [-10.555, 2.524, 17.314], [-15.18, 5.444, 17.262], [-3.605, 1.279, 17.026], [-1.428, 3.325, 17.218], [-5.883, 6.378, 17.066], [-8.189, 4.592, 17.279], [-8.098, 2.123, 18.373], [-5.816, 4.004, 18.438], [-10.428, 6.931, 18.309], [-14.989, 2.893, 18.282], [-12.68, 4.946, 18.292], [-1.266, 0.799, 18.366], [-3.493, 5.811, 18.38], [-10.196, 4.404, 19.277], [-7.847, 6.439, 19.252], [-12.512, 2.408, 19.306], [-1.022, 5.242, 19.299], [-14.841, 0.349, 19.348], [-3.322, 3.247, 19.218], [-5.547, 1.373, 19.163], [-12.28, 6.754, 20.272], [-9.981, 1.816, 20.262], [-14.534, 4.68, 20.268], [-3.078, 0.724, 20.285], [-0.764, 2.693, 20.259], [-5.346, 5.816, 20.292], [-7.726, 3.832, 20.33], [-7.475, 1.317, 21.235], [-5.231, 3.336, 21.293], [-9.816, 6.191, 21.183], [-14.377, 2.18, 21.304], [-12.074, 4.273, 21.279], [-0.639, 0.182, 21.374], [-2.857, 5.167, 21.288]]}, "structure_relaxed_in_r2scan": {"lattice_angstrom": [[0.0, 6.951, 0.0], [-16.053, 0.0, 0.0], [5.044, 0.039, 38.061]], "species": ["Ti", "Ti", "Ti", "Ti", "Ti", "Ti", "Ti", "Ti", "Ti", "Ti", "Ti", "Ti", "Ti", "Ti", "Pd", "Pd", "Ge", "Ge", "Pd", "Pd", "Pd", "Ge", "Ti", "Ti", "Ti", "Ti", "Ti", "Pd", "Ge", "Ti", "Pd", "Ge", "Ti", "Ge", "Ge", "Ge", "Ge", "Ge", "Ge", "Ge", "Ge", "Ti", "Ge", "Ge", "Ge", "Ge", "Ge", "Ge", "Ge", "Ge", "Ge", "Ge", "Ge", "Ge", "Ge", "Ge", "Ge", "Ge", "Ge", "Ge", "Ge", "Ge", "Ge", "Ge", "Ge", "Ge", "Ge", "Ge", "Ge", "Ge", "Ge", "Ge", "Ge", "Ge", "Ge", "Ge", "Ge", "Ge", "Ge", "Ge", "Ge", "Ge", "Ge", "Ge", "Ge", "Ge", "Ge", "Ge", "Ge", "Ge", "Ge", "Ge", "Ge", "Ge", "Ge", "Ge", "Ge", "Ge", "Ge", "Ge", "Ge", "Ge", "Ge", "Ge", "Ge", "Ge", "Ge", "Ge", "Ge", "Ge", "Ge", "Ge", "Ge", "Ge", "Ge", "Ge", "Ge", "Ge", "Ge", "Ge", "Ge", "Ge", "Ge", "Ge", "Ge", "Ge", "Ge", "Ge", "Ge", "Ge", "Ge", "Ge", "Ge", "Ge", "Ge", "Ge", "Ge", "Ge", "Ge", "Ge", "Ge", "Ge", "Ge", "Ge", "Ge", "Ti", "Ge", "Ge", "Ge", "Ge", "Ge", "Ge", "Ge", "Ti", "Ti", "Ti", "Ti", "Ti", "Ti", "Ge", "Ti", "Ti", "Ti", "Ti", "Pd", "Ti", "Ti", "Ge", "Pd", "Pd", "Pd", "Pd", "Pd", "Pd", "Ti", "Ti", "Ti", "Ti", "Ti", "Ti", "Ti", "Ti", "Ti", "Ti", "Ti", "Ti", "Ti", "Ti", "Pd", "Pd", "Pd", "Pd", "Pd", "Pd", "Pd", "Ti", "Ti", "Ti", "Ti", "Ti", "Ti", "Ti", "Ti", "Ti", "Ti", "Ti", "Ti", "Ti", "Ti", "Pd", "Pd", "Pd", "Pd", "Pd", "Pd", "Pd"], "cartesian_positions_angstrom": [[-12.358, 5.621, -15.917], [-7.738, 2.667, -15.849], [-0.897, 1.701, -15.87], [-3.133, 6.501, -15.837], [-10.107, 0.813, -15.822], [-5.388, 4.622, -15.731], [-14.796, 3.615, -15.764], [-14.508, 0.977, -14.955], [-5.17, 2.099, -14.842], [-7.62, 7.02, -14.732], [-9.906, 5.271, -14.763], [-12.241, 3.097, -14.755], [-2.73, 4.023, -14.666], [-0.602, 6.142, -14.673], [-2.828, 1.336, -14.16], [-12.099, 0.364, -14.056], [-14.086, 5.342, -13.988], [-9.601, 2.863, -13.94], [-7.262, 4.518, -13.887], [-5.082, 6.428, -13.884], [-6.907, 1.854, -13.053], [-14.476, 2.632, -13.075], [-0.76, 1.626, -12.778], [-9.855, 0.62, -12.67], [-4.71, 4.003, -12.6], [-11.789, 4.932, -12.608], [-2.551, 6.011, -12.598], [-16.146, 4.482, -12.522], [-9.25, 5.135, -12.134], [-14.204, 6.971, -12.091], [-12.301, 2.316, -12.042], [-3.766, 1.616, -11.925], [-7.169, 6.431, -11.628], [-2.131, 3.61, -11.368], [-0.488, 6.638, -11.104], [-4.607, 6.294, -11.012], [-13.922, 4.25, -11.086], [-6.748, 3.942, -10.987], [-11.868, 7.034, -10.997], [-8.301, 1.718, -10.925], [-10.33, 3.166, -10.913], [-5.865, 1.567, -10.296], [-7.9, 6.884, -8.87], [-2.003, 3.494, -8.805], [0.008, 6.898, -8.672], [-3.976, 6.917, -8.621], [-14.06, 3.512, -8.689], [-11.945, 6.964, -8.568], [-6.006, 3.513, -8.513], [-10.059, 3.453, -8.491], [-1.97, 1.191, -7.856], [-14.016, 1.157, -7.854], [-0.023, 4.602, -7.804], [-3.959, 4.611, -7.777], [-9.89, 1.103, -7.782], [-8.026, 4.644, -7.76], [-12.074, 4.641, -7.763], [-6.016, 1.084, -7.71], [-6.02, 1.158, -5.325], [-8.027, 4.634, -5.325], [-2.007, 1.158, -5.325], [-4.013, 4.634, -5.325], [-14.047, 1.158, -5.325], [0.0, 4.634, -5.325], [-10.033, 1.158, -5.325], [-12.04, 4.634, -5.325], [-4.013, 2.317, -4.506], [-6.02, 5.793, -4.506], [0.0, 2.317, -4.506], [-2.007, 5.793, -4.506], [-12.04, 2.317, -4.506], [-14.047, 5.793, -4.506], [-8.027, 2.317, -4.506], [-10.033, 5.793, -4.506], [-4.013, 2.317, -2.048], [-6.02, 5.793, -2.048], [0.0, 2.317, -2.048], [-2.007, 5.793, -2.048], [-12.04, 2.317, -2.048], [-14.047, 5.793, -2.048], [-8.027, 2.317, -2.048], [-10.033, 5.793, -2.048], [-2.007, 3.476, -1.229], [-4.013, 6.951, -1.229], [-14.047, 3.476, -1.229], [0.0, 6.951, -1.229], [-10.033, 3.476, -1.229], [-12.04, 6.951, -1.229], [-6.02, 3.476, -1.229], [-8.027, 6.951, -1.229], [-2.007, 3.476, 1.229], [-4.013, 6.951, 1.229], [-14.047, 3.476, 1.229], [0.0, 6.951, 1.229], [-10.033, 3.476, 1.229], [-12.04, 6.951, 1.229], [-6.02, 3.476, 1.229], [-8.027, 6.951, 1.229], [0.0, 4.634, 2.048], [-2.007, 1.158, 2.048], [-12.04, 4.634, 2.048], [-14.047, 1.158, 2.048], [-8.027, 4.634, 2.048], [-10.033, 1.158, 2.048], [-4.013, 4.634, 2.048], [-6.02, 1.158, 2.048], [0.0, 4.634, 4.506], [-2.007, 1.158, 4.506], [-12.04, 4.634, 4.506], [-14.047, 1.158, 4.506], [-8.027, 4.634, 4.506], [-10.033, 1.158, 4.506], [-4.013, 4.634, 4.506], [-6.02, 1.158, 4.506], [-14.047, 5.793, 5.325], [0.0, 2.317, 5.325], [-10.033, 5.793, 5.325], [-12.04, 2.317, 5.325], [-6.02, 5.793, 5.325], [-8.027, 2.317, 5.325], [-2.007, 5.793, 5.325], [-4.013, 2.317, 5.325], [-12.064, 2.299, 7.753], [-8.042, 2.19, 7.738], [-9.935, 5.798, 7.778], [-0.064, 2.332, 7.765], [-6.072, 5.865, 7.802], [-2.039, 5.808, 7.812], [-14.03, 5.77, 7.84], [-4.026, 2.334, 7.822], [-10.014, 3.424, 8.464], [-11.966, 6.936, 8.538], [-6.099, 3.502, 8.465], [0.007, 6.954, 8.565], [-14.108, 3.404, 8.614], [-4.037, 0.013, 8.696], [-2.036, 3.512, 8.709], [-8.036, 6.925, 8.896], [-9.53, 2.563, 10.69], [-11.129, 0.506, 10.764], [-5.783, 3.684, 10.845], [-14.52, 2.864, 11.002], [-15.853, 0.397, 10.968], [-4.12, 0.01, 11.208], [-2.279, 4.079, 11.186], [-8.662, 0.144, 11.556], [-5.78, 1.551, 12.092], [-10.074, 4.461, 12.195], [-12.475, 1.91, 12.208], [-13.973, 6.478, 12.428], [-0.149, 4.406, 12.549], [-6.985, 5.284, 12.356], [-2.762, 1.969, 12.49], [-7.957, 2.834, 12.756], [-2.019, 6.362, 12.775], [-4.386, 4.536, 12.79], [-15.945, 1.689, 13.113], [-11.442, 6.296, 13.167], [-13.69, 3.93, 13.266], [-9.257, 0.863, 13.875], [-6.648, 0.268, 14.224], [-11.077, 3.153, 14.302], [-8.811, 5.269, 14.36], [-2.09, 3.934, 14.389], [-4.567, 2.234, 14.349], [-15.776, 6.131, 14.417], [-13.553, 1.229, 14.494], [-3.967, 6.288, 14.828], [-6.238, 4.548, 14.836], [-1.898, 1.256, 14.866], [-15.604, 3.563, 15.286], [-13.162, 5.539, 15.323], [-8.53, 2.748, 15.443], [-11.11, 0.588, 15.556], [-3.98, 4.052, 16.405], [-1.719, 5.961, 16.332], [-10.754, 5.043, 16.325], [-13.092, 3.106, 16.343], [-15.6, 1.132, 16.354], [-8.472, 0.19, 16.399], [-6.184, 2.184, 16.42], [-12.986, 0.514, 17.32], [-10.548, 2.5, 17.294], [-15.186, 5.445, 17.268], [-3.589, 1.352, 17.055], [-1.418, 3.378, 17.26], [-5.893, 6.394, 17.107], [-8.194, 4.531, 17.269], [-8.061, 1.993, 18.333], [-5.813, 3.992, 18.463], [-10.387, 6.9, 18.3], [-14.997, 2.896, 18.291], [-12.686, 4.944, 18.304], [-1.25, 0.857, 18.41], [-3.486, 5.851, 18.418], [-10.192, 4.394, 19.264], [-7.844, 6.402, 19.24], [-12.501, 2.395, 19.276], [-1.022, 5.305, 19.299], [-14.817, 0.374, 19.324], [-3.329, 3.278, 19.251], [-5.53, 1.364, 19.201], [-12.272, 6.772, 20.253], [-9.976, 1.815, 20.235], [-14.555, 4.708, 20.25], [-3.067, 0.757, 20.3], [-0.792, 2.768, 20.276], [-5.365, 5.809, 20.284], [-7.73, 3.789, 20.281], [-7.48, 1.298, 21.199], [-5.255, 3.329, 21.317], [-9.82, 6.22, 21.186], [-14.378, 2.23, 21.274], [-12.104, 4.277, 21.223], [-0.65, 0.267, 21.376], [-2.859, 5.198, 21.287]]}}], "notes_on_the_results": {"notes": ["the chemical potentials given are in the middle of the range that the two crystals allow; the search could add or remove atoms at those, as if from a reservoir, and the interface energy includes what that gained; had the two crystals been their only source, with pure elements left over, the same cells would give about 0.4 J/m², or less if those elements reacted in turn", "at hole barriers under 0.02 eV the Fermi level is inside r²SCAN's own valence band, whose holes may hold the barrier up", "in all of its cells the two crystals have mixed, so the interface isn't abrupt: the barrier there is that of the mixed layer found, and not of the contact's own crystal and face, and the interface energy includes the heat of that reaction, as far as this thin cell and short search let it go"]}, "run_times": ["structure search with the learned potential PET-MAD, 7 runs (164 to 232 atoms): 501 to 890 s each on 16 vCPUs (AMD EPYC, Intel Xeon).", "r²SCAN relaxation in our DFT code, 3 runs (216 to 232 atoms): 464 to 840 s each on 60 vCPUs (AMD EPYC, Intel Xeon).", "r²SCAN single point in our DFT code (232 atoms): 724 s on 60 vCPUs (AMD EPYC).", "r²SCAN relaxation in our DFT code (164 atoms): 351 s on 16 vCPUs (AMD EPYC).", "r²SCAN single point in our DFT code, 3 runs (164 to 223 atoms): 176 to 208 s each on 60 vCPUs (AMD EPYC)."]}